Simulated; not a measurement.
{"formula": "CsRbCu2F8", "space_group": "I-4", "property": "relaxed structure and formation energy", "method": {"name": "r²SCAN", "program": "dft", "known_error": "On oxides and halides in our tests, it missed measured formation enthalpies by 0.07 eV per atom and volumes by 1% on average. Its competing phases and elements may have used any of our builds. Put on one zero, their energies agreed within 0.13 meV per atom in nine of ten, but about one magnetic run in fifty ended in another state."}, "notes": ["A learned potential took the relaxation's first steps, and DFT finished it. No distortion of lower symmetry was looked for, except any that an order of spins or orbitals brings, so the crystal may be unstable against one.", "The hull is built from a list of measured and predicted phases of these elements, in the same method. Most of those were relaxed by a learned potential and then loosely by DFT, which in a few left the potential's cell as it was.", "In our tests the cohesive energies of 22 transition metals missed by 0.4 eV per atom on average, and a compound carries its elements' errors in proportion.", "A label such as Cu1 counts that element's sites, in the structure's order.", "The formation energy is relative to bcc Cs, bcc Rb, fcc Cu and F₂ molecules.", "Our list of phases has no other structure of this formula, so none was compared.", "In our tests on oxides and fluorides of Cu or Ag that is beyond divalent, the gap in r²SCAN was typically 45 to 65% narrower than HSE06's, which may itself be too wide."], "values": {"formation_energy_eV_per_atom": -2.146, "energy_above_hull_meV_per_atom": 57, "cohesive_energy_eV_per_atom": 3.5, "band_gap_eV": 1.83, "gap_is_direct": true, "least_direct_gap_eV": 1.83, "density_g_per_cm3": 4.19, "volume_Å3_per_atom": 16.41, "magnetic_order": "none", "dimensions_of_bonding": 3, "is_polar": false, "nearest_neighbours_Å": {"Cu–F": 1.75, "Rb–F": 2.87, "Cs–F": 3.03}, "neighbours": {"Cs": "12 F (4 at 3.03, 4 at 3.25 and 4 at 3.30 Å)", "Rb": "8 F (4 at 2.87 and 4 at 2.92 Å)", "Cu1": "4 F at 1.75 Å [CuF₄ square]", "Cu2": "4 F at 1.75 Å [CuF₄ square]", "F1": "1 Cu at 1.75 Å, 1 Rb at 2.92 Å and 2 Cs at 3.25 and 3.30 Å", "F2": "1 Cu at 1.75 Å, 1 Rb at 2.87 Å and 1 Cs at 3.03 Å"}, "lowest_mixture_of_other_formulas": [{"formula": "CsCuF4", "space_group": "P4/mmm", "share_of_atoms": 0.5, "formation_energy_eV_per_atom": -2.202, "structure_is_from": "our own calculations"}, {"formula": "RbCuF4", "space_group": "P-62m", "share_of_atoms": 0.5, "formation_energy_eV_per_atom": -2.205, "structure_is_from": "our own calculations"}], "energy_above_that_mixture_meV_per_atom": 57}, "structure": {"cell": {"a": 6.037, "c": 10.808}, "sites": [["Cs", "2a", 0, 0, 0], ["Rb", "2c", 0, 0.5, 0.25], ["Cu", "2b", 0, 0, 0.5], ["Cu", "2d", 0, 0.5, 0.75], ["F", "8g", 0.0038, 0.2897, 0.4929], ["F", "8g", 0.0791, 0.7792, 0.7526]], "relaxed_in": "r²SCAN", "before_relaxation": {"source": "a calculated one from the Alexandria database", "space_group": "I-4", "cell": {"a": 6.142, "c": 11.181}, "sites": [["Cs", "2a", 0, 0, 0], ["Rb", "2c", 0, 0.5, 0.25], ["Cu", "2b", 0, 0, 0.5], ["Cu", "2d", 0, 0.5, 0.75], ["F", "8g", 0.0164, 0.2892, 0.4915], ["F", "8g", 0.0812, 0.7789, 0.7545]]}}, "notes_on_the_results": {"notes": ["No moments survive from a start with parallel spins.", "The band gap is direct, at the zone-boundary point k = (0, 0, 1). Here k is in the reciprocal axes of the conventional cell."]}, "run_times": {"relaxation_and_ground_state": ["The learned potential PET-MAD, first guess at the structure, which DFT may not use (12 atoms): 11 s on 4 vCPUs (AMD EPYC).", "r²SCAN single point, 2 runs (12 atoms): 23 s (4×4×4 k-mesh, spin-polarised) and 27 s (200 k-points) on 4 vCPUs (Intel Xeon).", "r²SCAN relaxation (12 atoms, 4×4×4 k-mesh, 5 steps): 23 s on 4 vCPUs (Intel Xeon).", "r²SCAN single point with band energies, 2 runs (12 atoms, 4×4×4 k-mesh): 14 s (bands at 35 k-points) and 33 s (bands at 62 k-points) on 4 vCPUs (Intel Xeon).", "Together these used 8.7 vCPU-minutes."]}}